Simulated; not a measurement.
{"formula": "AgGaSe2", "space_group": "I-42d", "property": "relaxed structure and ground state", "method": {"name": "vdW-DF-cx", "program": "VASP 6.6.1", "in_general": "The crystal is relaxed with density functional theory in VASP, a plane-wave PAW code, using vdW-DF-cx, a nonlocal van der Waals functional, with spin. DFT starts from a learned potential's guess (PET-MAD or PET-OMat) where that lies near the starting structure, and from the starting structure too where the guess goes far. A few collinear magnetic orders are tried wherever a moment survives, and the relaxation keeps the starting symmetry unless such an order lowers it. All this is at 0 K, for perfectly ordered crystals, without zero-point energy, spin–orbit coupling or a Hubbard U. VASP gives the energies, forces and stresses, and our own optimiser moves the atoms and the cell, with the stress corrected for the finite cutoff."}, "values": {"volume_Å3_per_atom": 24.64, "density_g_per_cm3": 5.65, "formation_energy_eV_per_atom": -0.377, "band_gap_eV": 0.21, "least_direct_gap_eV": 0.21, "magnetic_order": "none"}, "structure": {"cell": {"a": 5.961, "c": 11.094}, "sites": [["Ag", "4a", 0, 0, 0], ["Ga", "4b", 0, 0, 0.5], ["Se", "8d", 0.2758, 0.25, 0.125]], "relaxed_in": "vdW-DF-cx", "starting_structure": "a measured one from the Crystallography Open Database", "before_relaxation": {"space_group": "I-42d", "cell": {"a": 5.973, "c": 10.88}, "sites": [["Ag", "4a", 0, 0, 0], ["Ga", "4b", 0, 0, 0.5], ["Se", "8d", 0.27, 0.25, 0.125]]}}, "measured": ["Measured at an unlisted temperature: a = 5.973 Å and c = 10.880 Å (Hahn et al., Zeitschrift für anorganische und allgemeine Chemie, 1953; COD 1509351). The relaxed volume is 1.6% larger. In the measured cell, the relaxed fractional coordinates put every atom within 0.04 Å of its measured place."], "notes_on_the_results": {"notes": ["Relaxed AgGaSe₂: space group I-42d, 8 atoms in the primitive cell, 24.64 Å³ per atom, 5.65 g/cm³", "Neighbours: Ag has 4 Se at 2.62 Å [AgSe₄ tetrahedron, angles 106 to 116°]. Ga has 4 Se at 2.44 Å [GaSe₄ tetrahedron]. Se has 2 Ga at 2.44 Å and 2 Ag at 2.62 Å.", "Formation energy: −0.377 eV per atom, from fcc Ag (space group Fm-3m), α-Ga (space group Cmce) and trigonal Se (space group P3_121).", "Magnetism: no moments survive from a start with parallel spins.", "Band gap (vdW-DF-cx): 0.21 eV, direct, at Γ."]}, "run_times": {"this_calculation": ["VASP, vdW-DF-cx single point, 3 runs (8 atoms): from 49 s (3×3×3 k-mesh, spin-polarised, light settings) to 55 s (5×5×5 k-mesh) on 16 vCPUs (Intel Xeon), summing to 2.6 min.", "The learned potential PET-OMat, finite-difference Hessian to precondition DFT's relaxation (8 atoms): 8 s on 4 vCPUs (AMD EPYC).", "VASP, vdW-DF-cx relaxation (8 atoms, 75 k-points, 3 steps): 1.9 min on 16 vCPUs (AMD EPYC).", "VASP, vdW-DF-cx single point with band energies (8 atoms, 5×5×5 k-mesh, bands at 76 k-points): 86 s on 16 vCPUs (Intel Xeon).", "Together these used 97 vCPU-minutes."]}}